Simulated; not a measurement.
{"material": "amorphous SiO₂/largely crystalline HfO₂ with an oxide layer of Ba, at 3.6×10¹⁴ cations/cm²", "family": "thinner and thicker dipole layers between amorphous silica and largely crystalline hafnia", "design": {"dopant": "Ba", "codopant": null, "share": 50, "cations": 4}, "added_cations_1e14_per_cm2": {"Ba": 3.63}, "method": "Learned potentials made this structure. NEP89 quenched the two films, and PET-MAD relaxed them, and then, with every mass set to 25 u, melted the middle of the stack at 5000 K, held it at 3200 K for 4.5 ps, cooled it to 1400 K in 9 ps and then to 100 K, and relaxed it. r²SCAN at 500 eV (PAW, Γ point, dipole correction) then relaxed it for up to 12 steps, towards 0.12 eV/Å. Atoms tagged 0 stayed where the potentials put them, and those tagged 2 moved as one body. The undoped stacks' and crystalline oxides' values were calculated beforehand in the DFT code, with the same PAW files. A threshold shift is the vacuum step of a blank, which is the same stack with a layer of HfO₂, less this stack's. The blank's layer has as many cations as this one. What HSE06 adds to the blank is taken from a blank with eight. No cell was tested for whether bonds still join the silica to the hafnia.", "check_against_measurements": "At this dose the method failed its check. With La, Al and Y, mean shifts from the blank were 0.165 V off, where predicting no shift gives 0.166, though the three came out in the measured order. From the stack with no layer, which wasn't the check's zero, they were 0.05 V off. The measured values were interpolated or scaled from other doses, and the other elements and quantities are unchecked at this one. No measured shift was compared for Ba.", "limits": "There is no silicon channel, gate metal or fixed charge, and the layer was put at the interface by hand. The potentials have no explicit long-range electrostatics. PET-MAD's energies favour large dipoles more than r²SCAN's do, so it probably exaggerates differences between layers. The slab's free faces can set its gap. The melt's height is fixed by an assumed volume for each oxide, which the added thickness mostly repeats.", "note": "This is one small glass. Its step scatters from glass to glass by 0.6 to 1.2 V, depending on the layer, so only the mean of many is a prediction. A state's shares are as the DFT code divides it among the atoms, and another division would give other shares.", "zero_of_the_shifts": "The blank only adds HfO₂ to HfO₂, which should shift nothing, yet its vacuum step lies 0.21 ± 0.05 V from that of the stack with no layer, for an unknown cause. So the zero of these shifts is unsure by about that much, and those from the blank were mostly more negative than the measured ones.", "threshold_shift_of_all_cells_V": {"mean": -0.871, "standard_error": 0.087, "cells": 127, "mean_from_the_stack_with_no_layer": -0.658}, "r2SCAN": {"vacuum_step_hafnia_less_silica_eV": -0.2, "slab_gap_eV": 3.894, "highest_filled_state_shares": {"O": 0.95, "Si": 0.0, "Hf": 0.05, "Ba": 0.0}, "lowest_empty_state_shares": {"O": 0.47, "Si": 0.01, "Hf": 0.5, "Ba": 0.02}, "threshold_shift_V": -1.191, "largest_force_left_eV_per_angstrom": 0.308, "dopants": {"Ba": {"effective_coordination_number": 5.3, "oxygen_bond_angstrom": 2.731, "share_of_its_oxygens_on_Si": 0.47, "share_of_its_oxygens_on_Hf": 0.68}}, "Si_O_Si_bridges": 44, "oxygens_on_one_Si": 8, "O_O_bonds": 0}, "structure_from_the_learned_potentials": {"cell_angstrom": [10.5, 10.5, 29.0], "elements": "O O O O O O O O O O Si O O Si O Si O Si Si Si O O Si O Si Si O O O O O O O O O Si Si Si Si O O O O Si Si Si Si O O O O O O Si O Si Si Si O Si Si O O O Si O O O O O O O O O Hf O O Hf O O O O Hf Hf O Hf Hf O O O O O O O Hf Hf Hf O O O Hf O O O O Hf O O O O O Hf Hf O O O O Hf O O O Hf Hf O O Hf Hf O O O Hf O Hf O O Hf Hf O Hf O Hf O O O Ba O Ba O O O Ba Ba", "tags": "11111101011001100110110011000111111010000000110010101101010001010100000021221212222211112112111112211221111222121222221121212211222221111121221111111111", "positions_angstrom": [[3.647, 6.692, 12.798], [6.217, 7.062, 13.45], [0.907, 8.526, 11.752], [1.22, 0.318, 10.378], [9.701, 5.527, 11.411], [10.413, 3.888, 13.25], [4.453, 9.65, 7.104], [9.571, 1.588, 13.832], [8.537, 1.467, 6.656], [8.118, 7.403, 10.532], [3.362, 5.298, 11.938], [7.376, 3.233, 5.343], [0.946, 4.693, 7.345], [0.162, 2.279, 12.905], [5.546, 0.065, 10.826], [6.876, 3.673, 9.266], [5.668, 2.308, 6.868], [5.784, 10.301, 12.402], [0.444, 1.677, 9.882], [7.638, 4.477, 6.384], [7.498, 4.744, 10.323], [6.965, 2.135, 9.843], [7.037, 1.801, 6.128], [3.736, 7.984, 9.164], [0.369, 5.201, 12.452], [0.297, 9.476, 10.545], [4.227, 7.091, 6.757], [0.634, 2.072, 6.936], [2.06, 8.692, 7.238], [0.478, 8.769, 14.494], [4.024, 4.058, 12.719], [3.898, 5.597, 10.435], [9.082, 7.88, 12.888], [9.274, 9.752, 11.05], [7.71, 5.47, 14.958], [10.15, 5.696, 7.368], [8.314, 8.593, 11.662], [1.544, 3.213, 7.674], [5.978, 0.838, 9.515], [6.539, 0.26, 5.751], [0.088, 8.867, 9.07], [5.784, 6.479, 8.733], [7.687, 3.846, 7.882], [4.573, 2.698, 7.994], [4.967, 7.627, 12.615], [4.692, 6.871, 9.842], [0.469, 8.68, 7.488], [9.09, 5.178, 6.243], [5.443, 7.547, 11.08], [5.279, 3.87, 8.908], [4.623, 9.195, 12.914], [10.352, 9.984, 6.712], [10.316, 2.261, 11.262], [0.176, 8.0, 13.157], [9.738, 0.863, 8.843], [6.906, 6.886, 14.892], [5.798, 6.813, 7.126], [8.683, 5.906, 10.237], [4.536, 1.378, 8.95], [9.944, 0.983, 7.242], [3.575, 8.362, 7.574], [7.109, 9.361, 12.36], [6.461, 5.6, 6.297], [0.569, 6.431, 13.486], [6.073, 9.755, 6.968], [1.709, 1.886, 13.258], [9.519, 5.755, 8.862], [6.605, 8.215, 6.816], [3.15, 3.108, 7.333], [6.627, 10.364, 8.383], [1.504, 2.949, 9.262], [10.481, 7.232, 6.971], [4.677, 1.347, 21.84], [6.672, 2.825, 15.902], [1.175, 8.068, 23.229], [1.172, 9.322, 21.646], [8.758, 2.49, 18.952], [6.424, 5.483, 22.129], [8.115, 5.218, 17.667], [1.177, 6.596, 21.842], [6.423, 4.109, 23.599], [8.171, 9.324, 21.646], [9.924, 5.485, 22.129], [4.677, 2.816, 23.231], [4.402, 4.001, 15.686], [1.069, 5.952, 19.474], [6.561, 9.446, 16.788], [3.301, 8.544, 18.608], [8.174, 6.599, 21.839], [5.232, 0.398, 17.716], [3.556, 3.143, 18.114], [1.178, 4.07, 21.649], [3.789, 1.489, 15.392], [8.153, 0.019, 17.487], [4.266, 7.454, 17.186], [1.335, 9.633, 19.119], [2.782, 4.684, 16.83], [2.926, 1.669, 23.657], [2.924, 4.11, 23.608], [1.796, 3.727, 15.394], [6.499, 4.717, 16.636], [9.92, 1.67, 23.656], [2.926, 6.92, 23.657], [5.942, 8.411, 18.312], [4.644, 5.542, 17.89], [3.178, 2.961, 14.227], [5.72, 6.503, 15.945], [6.424, 9.36, 23.605], [8.175, 1.352, 21.831], [4.675, 6.598, 21.838], [2.957, 5.421, 19.993], [9.922, 0.234, 22.13], [4.658, 4.307, 19.494], [6.423, 6.918, 23.656], [9.924, 6.92, 23.655], [4.681, 9.323, 21.644], [4.672, 4.071, 21.648], [2.924, 0.234, 22.129], [2.662, 6.647, 16.353], [9.768, 5.347, 20.018], [1.174, 1.347, 21.846], [4.692, 9.807, 19.442], [4.676, 8.068, 23.229], [6.398, 5.236, 20.061], [2.925, 9.361, 23.598], [8.175, 2.818, 23.225], [4.957, 2.193, 16.867], [6.443, 0.24, 20.041], [8.175, 4.076, 21.643], [6.429, 1.667, 23.654], [8.174, 8.068, 23.23], [9.923, 4.112, 23.601], [6.427, 0.231, 22.129], [0.66, 7.732, 18.804], [1.017, 4.942, 17.821], [8.104, 4.309, 19.425], [8.291, 0.643, 19.344], [2.959, 0.18, 19.968], [1.175, 2.82, 23.234], [4.826, 8.915, 15.91], [2.926, 5.482, 22.134], [9.92, 9.361, 23.602], [1.141, 10.406, 17.397], [6.135, 3.384, 18.348], [10.176, 6.915, 16.281], [1.788, 4.991, 11.736], [7.372, 3.071, 13.334], [7.647, 8.175, 15.561], [10.07, 0.019, 19.919], [5.822, 1.092, 13.284], [10.2, 1.757, 16.426], [2.701, 9.802, 14.806]]}, "structure_after_r2SCAN": {"cell_angstrom": [10.5, 10.5, 29.0], "elements": "O O O O O O O O O O Si O O Si O Si O Si Si Si O O Si O Si Si O O O O O O O O O Si Si Si Si O O O O Si Si Si Si O O O O O O Si O Si Si Si O Si Si O O O Si O O O O O O O O O Hf O O Hf O O O O Hf Hf O Hf Hf O O O O O O O Hf Hf Hf O O O Hf O O O O Hf O O O O O Hf Hf O O O O Hf O O O Hf Hf O O Hf Hf O O O Hf O Hf O O Hf Hf O Hf O Hf O O O Ba O Ba O O O Ba Ba", "tags": "11111101011001100110110011000111111010000000110010101101010001010100000021221212222211112112111112211221111222121222221121212211222221111121221111111111", "positions_angstrom": [[3.855, 6.558, 12.89], [6.475, 6.956, 13.371], [0.93, 8.493, 11.73], [1.253, 0.296, 10.33], [9.806, 5.436, 11.401], [10.64, 3.802, 13.248], [4.453, 9.65, 7.104], [9.943, 1.426, 13.764], [8.537, 1.467, 6.656], [8.182, 7.379, 10.628], [3.519, 5.21, 11.974], [7.376, 3.233, 5.343], [0.946, 4.693, 7.345], [0.466, 2.218, 12.839], [5.554, -0.032, 10.77], [6.876, 3.673, 9.266], [5.668, 2.308, 6.868], [5.726, 10.267, 12.363], [0.47, 1.659, 9.866], [7.638, 4.477, 6.384], [7.54, 4.726, 10.324], [6.96, 2.132, 9.855], [7.037, 1.801, 6.128], [3.736, 7.984, 9.164], [0.492, 5.153, 12.454], [0.327, 9.462, 10.545], [4.227, 7.091, 6.757], [0.634, 2.072, 6.936], [2.06, 8.692, 7.238], [0.616, 8.743, 14.51], [4.236, 3.932, 12.614], [3.972, 5.608, 10.46], [9.14, 7.957, 12.939], [9.308, 9.769, 11.047], [7.962, 5.029, 14.638], [10.15, 5.696, 7.368], [8.356, 8.634, 11.712], [1.544, 3.213, 7.674], [5.978, 0.838, 9.515], [6.539, 0.26, 5.751], [0.088, 8.867, 9.07], [5.784, 6.479, 8.733], [7.687, 3.846, 7.882], [4.573, 2.698, 7.994], [5.14, 7.524, 12.664], [4.717, 6.897, 9.863], [0.469, 8.68, 7.488], [9.09, 5.178, 6.243], [5.498, 7.575, 11.087], [5.279, 3.87, 8.908], [4.742, 9.085, 12.992], [10.352, 9.984, 6.712], [10.374, 2.245, 11.251], [0.242, 8.006, 13.175], [9.738, 0.863, 8.843], [7.191, 6.464, 14.737], [5.798, 6.813, 7.126], [8.742, 5.883, 10.283], [4.536, 1.378, 8.95], [9.944, 0.983, 7.242], [3.575, 8.362, 7.574], [7.182, 9.514, 12.401], [6.461, 5.6, 6.297], [0.595, 6.412, 13.471], [6.073, 9.755, 6.968], [2.027, 1.814, 12.923], [9.519, 5.755, 8.862], [6.605, 8.215, 6.816], [3.15, 3.108, 7.333], [6.627, 10.364, 8.383], [1.504, 2.949, 9.262], [10.481, 7.232, 6.971], [5.084, 0.825, 21.697], [7.102, 2.275, 15.693], [1.581, 7.546, 23.087], [1.579, 8.8, 21.504], [9.119, 1.986, 18.826], [6.83, 4.961, 21.986], [8.514, 4.698, 17.446], [1.584, 6.074, 21.699], [6.83, 3.587, 23.457], [8.577, 8.802, 21.504], [10.331, 4.963, 21.987], [5.083, 2.294, 23.088], [4.878, 3.486, 15.524], [1.482, 5.376, 19.328], [6.957, 8.919, 16.742], [3.674, 8.061, 18.463], [8.58, 6.077, 21.697], [5.61, -0.119, 17.584], [3.941, 2.636, 17.934], [1.584, 3.548, 21.507], [4.02, 1.023, 15.334], [8.563, -0.519, 17.43], [4.674, 6.912, 17.103], [1.726, 9.089, 19.06], [3.177, 4.178, 16.617], [3.333, 1.147, 23.514], [3.33, 3.588, 23.465], [2.298, 3.312, 15.122], [6.87, 4.174, 16.416], [10.326, 1.148, 23.514], [3.333, 6.398, 23.515], [6.328, 7.873, 18.247], [5.052, 5.022, 17.749], [3.679, 2.465, 13.943], [6.048, 5.976, 15.78], [6.83, 8.838, 23.462], [8.581, 0.83, 21.688], [5.081, 6.076, 21.695], [3.376, 4.896, 19.851], [10.328, -0.288, 21.988], [5.049, 3.772, 19.332], [6.83, 6.396, 23.514], [10.331, 6.398, 23.513], [5.087, 8.801, 21.502], [5.078, 3.549, 21.506], [3.33, -0.288, 21.987], [3.056, 6.178, 16.229], [10.163, 4.821, 19.86], [1.58, 0.825, 21.704], [5.08, 9.293, 19.332], [5.082, 7.546, 23.086], [6.793, 4.702, 19.904], [3.331, 8.839, 23.456], [8.581, 2.296, 23.083], [5.326, 1.673, 16.698], [6.828, -0.261, 19.905], [8.581, 3.554, 21.501], [6.836, 1.145, 23.511], [8.58, 7.546, 23.088], [10.329, 3.59, 23.458], [6.833, -0.291, 21.986], [1.079, 7.18, 18.714], [1.432, 4.42, 17.65], [8.5, 3.833, 19.239], [8.69, 0.149, 19.275], [3.355, -0.332, 19.845], [1.581, 2.298, 23.091], [5.266, 8.379, 15.823], [3.332, 4.96, 21.991], [10.326, 8.839, 23.459], [1.481, 9.871, 17.347], [6.519, 2.878, 18.138], [10.492, 6.451, 16.243], [1.931, 4.994, 11.78], [7.723, 2.742, 13.13], [8.021, 7.626, 15.527], [10.469, -0.497, 19.811], [5.54, 1.165, 13.088], [10.416, 1.166, 16.291], [2.944, 9.275, 15.223]]}, "run_times": ["melt and quench of 2 cells with the learned potential PET-MAD, 64 runs (152 atoms): 2,449 to 5,325 s each on 4 vCPUs (AMD EPYC, Intel Xeon).", "r²SCAN relaxation, 127 runs (152 atoms): 85 to 1,193 s each on 16 vCPUs (AMD EPYC, Intel Xeon).", "HSE06 single point, 4 runs (152 atoms): 328 to 542 s each on 16 vCPUs (AMD EPYC)."]}